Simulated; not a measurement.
{"formula": "HfTiNi4Al2", "space_group": "P4/mmm", "property": "plasma frequency and Fermi velocity", "method": {"name": "r²SCAN", "program": "The DFT code and BoltzTraP2 26.3.1", "known_error": "In our tests on 28 metals, its plasma frequencies missed the measured ones by 13% in the median and were mostly too high, most of all in the magnets Fe and FeSn, at 1.7 and 2.6 times the measured."}, "notes": ["BoltzTraP2 interpolated the bands from 468 irreducible k-points. The sums over the Fermi surface are at 300 K, without spin–orbit coupling. The plasma frequency is Drude's, unscreened. All electrons are taken to have one mean free path λ, which isn't calculated. Correlations that make electrons heavier are left out."], "values": {"plasma_frequency_eV": 4.4, "rms_fermi_velocity_1e5_m_per_s": 3.77, "resistivity_times_mean_free_path_1e-16_ohm_m2": 9.93, "lowest_plasma_frequency_eV": 4.36, "highest_plasma_frequency_eV": 4.42, "resistivity_times_mean_free_path_along_best_axis_1e-16_ohm_m2": 9.7, "resistivity_times_mean_free_path_along_worst_axis_1e-16_ohm_m2": 10.4}, "structure": {"cell": {"a": 4.194, "c": 5.98}, "sites": [["Hf", "1a", 0, 0, 0], ["Ti", "1d", 0.5, 0.5, 0.5], ["Ni", "4i", 0, 0.5, 0.2647], ["Al", "1b", 0, 0, 0.5], ["Al", "1c", 0.5, 0.5, 0]], "relaxed_in": "r²SCAN", "starting_structure": "a calculated one from the Open Quantum Materials Database"}, "ground_state": {"method": "r²SCAN", "program": "dft", "energy_above_hull_meV_per_atom": 10, "magnetic_order": "none"}, "notes_on_the_results": {"notes": ["The plasma frequency is 4.42 eV in the ab plane and 4.36 along c, with a root mean square of 4.40. On their own k-mesh, these sums have 0.68 states per eV and atom at the Fermi level.", "The resistivity times λ is 9.70 × 10⁻¹⁶ Ω m² in the ab plane and 10.4 along c, with a harmonic mean of 9.93."]}, "run_times": {"this_property": ["r²SCAN single point with band energies, 2 runs (8 atoms, 400 k-points): 13 s (bands at 84 k-points) and 18 s (bands at 189 k-points) on 4 vCPUs (AMD EPYC).", "r²SCAN single point with band energies, 3 runs (8 atoms, 400 k-points): from 8 s (bands at 468 k-points) to 11 s (bands at 320 k-points) on 16 vCPUs (AMD EPYC), summing to 30 s.", "BoltzTraP2, band interpolation and Boltzmann transport, 3 runs (8 atoms, 6 bands): from 4 s (84 irreducible k-points) to 6 s (468 irreducible k-points) on 4 vCPUs (AMD EPYC), summing to 15 s.", "Together these used 11 vCPU-minutes."]}}